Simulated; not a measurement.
{"formula": "Pd2MnSn", "space_group": "Fm-3m", "property": "relaxed structure and ground state", "method": {"name": "r²SCAN+D3", "program": "dft", "in_general": "The crystal is relaxed with density functional theory in a plane-wave PAW code, using r²SCAN+D3, with spin. That is r²SCAN, a meta-GGA functional, with the D3(BJ) correction for dispersion forces. DFT starts from a learned potential's guess (PET-MAD or PET-OMat) where that lies near the starting structure, and from the starting structure too where the guess goes far. A few collinear magnetic orders are tried wherever a moment survives, and the relaxation keeps the starting symmetry unless such an order lowers it. All this is at 0 K, for perfectly ordered crystals, without zero-point energy, spin–orbit coupling or a Hubbard U. D3 adds an attraction between pairs of atoms, whose strength goes by their elements and their numbers of neighbours. It is used with Becke–Johnson damping and without its three-body term. D4 has one, but its pair terms differ too, since they depend on charges and have other fitted numbers. In the binding between layers, chains or molecules, that difference outweighed the triples in about half of 38 crystals that we compared. For some elements the pairs' strength can change abruptly with the number of neighbours, which put steps of up to 75 meV per atom in the energies of their measured crystals as we scaled the cells. Such steps turned up with Cr, Mn, Fe, Co, Ni, Ge, Mo, Tc, Ru, Pd, In, Sn, W, Re, Tl and Pb, though seldom with some of them.", "caveats": ["Grey tin, the reference for Sn, really lies about 0.02 eV per atom below white tin, the metal (Mehl et al., arXiv:2010.07168), and r²SCAN makes that 0.13. So a metal's formation energy can be about 0.1 eV too high for each Sn atom, as our fit to measured intermetallics also finds, with a wide scatter. That changes its energy above competing phases only as far as elemental Sn is one of those competing phases.", "In our tests, without D3, r²SCAN made most magnetic metals' net moments too large, a few by over half. A weak moment can be several times too large, and even a large one may not be real."]}, "notes": ["Grey tin, the reference for Sn, really lies about 0.02 eV per atom below white tin, the metal (Mehl et al., arXiv:2010.07168), and r²SCAN makes that 0.13. So a metal's formation energy can be about 0.1 eV too high for each Sn atom, as our fit to measured intermetallics also finds, with a wide scatter. That changes its energy above competing phases only as far as elemental Sn is one of those competing phases.", "In our tests, without D3, r²SCAN made most magnetic metals' net moments too large, a few by over half. A weak moment can be several times too large, and even a large one may not be real.", "The dispersion term of r²SCAN+D3 can change abruptly with an atom's number of neighbours. As we scaled measured crystals' cells, this put steps of up to 75 meV per atom in the energies of some with Mn, and of up to 2 meV per atom in the energies of some with Pd, and of up to 6 meV per atom in the energies of some with Sn. We didn't check this crystal or its elements' references for such a step. One could make its cell and energy wrong."], "structure": {"cell": {"a": 6.354}, "sites": [["Pd", "8c", 0.25, 0.25, 0.25], ["Mn", "4a", 0, 0, 0], ["Sn", "4b", 0.5, 0.5, 0.5]], "relaxed_in": "r²SCAN+D3", "starting_structure": "a measured one from the Crystallography Open Database", "before_relaxation": {"space_group": "Fm-3m", "cell": {"a": 6.383}, "sites": [["Pd", "8c", 0.25, 0.25, 0.25], ["Mn", "4a", 0, 0, 0], ["Sn", "4b", 0.5, 0.5, 0.5]]}}, "values": {"volume_Å3_per_atom": 16.04, "density_g_per_cm3": 10.01, "formation_energy_eV_per_atom": -0.547, "band_gap_eV": 0.0, "magnetic_order": "ferromagnetic", "net_spin_moment_μB_per_formula_unit": 4.36, "largest_atomic_spin_moment_μB": 4.18}, "measured": ["Measured at an unlisted temperature: a = 6.383 Å (Physica Status Solidi, Sectio A: Applied Research 3, 959, 1970; COD 1538726). The relaxed volume is 1.4% smaller."], "notes_on_the_results": {"notes": ["Relaxed Pd₂MnSn: space group Fm-3m, 4 atoms in the primitive cell, 16.04 Å³ per atom, 10.01 g/cm³", "Neighbours: Pd has 4 Mn at 2.75 Å, 4 Sn at 2.75 Å and 6 Pd at 3.18 Å. Mn has 8 Pd at 2.75 Å and 6 Sn at 3.18 Å. Sn has 8 Pd at 2.75 Å and 6 Mn at 3.18 Å.", "Formation energy: −0.547 eV per atom, from fcc Pd (space group Fm-3m, ferromagnetic in r²SCAN+D3, unlike the real metal; the moments lower it by about 10 meV per atom), antiferromagnetic δ-Mn (space group Im-3m, not its usual form) and grey Sn (space group Fd-3m).", "Magnetism: ferromagnetic, with a net moment of 4.36 μB per formula unit (μ₀M = 0.793 T). The moments within atomic spheres, whose radii are about 0.4 of each atom's shortest bond and so grow with it, are Pd 0.08, Mn 4.18, Sn −0.04 μB.", "This is the lowest state found from five collinear starts. On the structure relaxed from parallel spins, rougher runs with fewer k-points give the states these energies in meV per Mn, by the share of Mn–Mn pairs that are opposed: parallel, 0; 1/4 at 4.49 Å and half at 6.35 Å, +23; 2/3 at 4.49 Å and 1/3 at 6.35 Å, +29; half at 4.49 Å and all at 6.35 Å, +36. With each relaxed and with the full k-points, the best other state of short period lies 41 meV per Mn higher. An order that turns over less often, as with two layers up and two down, or unevenly, as with one spin in four, lies closer to parallel spins, at +23 meV per Mn in the rougher runs, but isn't counted as the best other state. The list leaves out further states, from +52 up.", "Band gap (r²SCAN+D3): none, so it is a metal. The density of states at the Fermi level, averaged over about 0.1 eV, is 0.37 per eV per atom. Its spin polarisation is 11%, in favour of the minority spin."]}, "run_times": {"this_calculation": ["r²SCAN+D3 single point, 6 runs (spin-polarised): from 4 s (4 atoms, 5×5×5 k-mesh) to 19 s (16 atoms, 128 k-points, light settings) on 4 vCPUs (AMD EPYC), summing to 68 s.", "r²SCAN+D3 single point (8 atoms, 864 k-points, spin-polarised): 7 s on 16 vCPUs (AMD EPYC).", "r²SCAN+D3 relaxation (4 atoms, 8×8×8 k-mesh, spin-polarised, 5 steps): 8 s on 4 vCPUs (AMD EPYC).", "r²SCAN+D3 relaxation, 2 runs (spin-polarised): 6 s (4 atoms, 15×15×15 k-mesh, 4 steps) and 9 s (8 atoms, 338 k-points, 5 steps) on 16 vCPUs (AMD EPYC).", "r²SCAN+D3 single point with band energies (4 atoms, 15×15×15 k-mesh, bands at 132 k-points, spin-polarised): 11 s on 4 vCPUs (AMD EPYC).", "s-dftd3, D3 dispersion energies at several volumes (4 atoms): 1 s on 4 vCPUs (AMD EPYC).", "Together these used 12 vCPU-minutes."]}}